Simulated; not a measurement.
{"formula": "La2ZnRuO6", "space_group": "R-3", "property": "refractive index and optical absorption", "method": {"name": "r²SCAN by independent particles, moved to HSE06's gap, without excitons, local fields, phonons or spin–orbit coupling", "program": "dft", "known_error": "We have no test on magnets, and in our tests on 54 other crystals with direct gaps over 1.2 eV, it missed the refractive index measured below the gap by 3% on average."}, "notes": ["The onsets share the error of HSE06's gap. In our one test on a magnet of a 4d or 5d metal HSE06's gap was about 2 eV wider than the measured one, and in 44 magnetic insulators of 3d metals it missed by 0.7 eV on average.", "Coordinates of k are in the reciprocal axes of the conventional cell.", "The remaining notes are on the crystal's structure and ground state.", "r²SCAN can choose the wrong magnetic order, or give one to a crystal that really has none."], "caution": "Some of these results are doubtful; see the notes after them.", "structure": {"cell": {"a": 5.707, "c": 13.172}, "sites": [["La", "6c", 0, 0, 0.2519], ["Zn", "3a", 0, 0, 0], ["Ru", "3b", 0, 0, 0.5], ["O", "18f", 0.0057, 0.4224, 0.2482]], "relaxed_in": "r²SCAN", "starting_structure": "a calculated one from the Alexandria database"}, "values": {"refractive_index_at_long_wavelengths": 2.4, "electronic_permittivity": 5.78, "refractive_index_at_589_nm": 4.05, "refractive_index_at_589_nm_by_polarisation": {"across c": 3.88, "along c": 4.36}, "birefringence_at_long_wavelengths": 0.001, "birefringence_at_589_nm": 0.48, "abbe_number": null, "onset_of_direct_absorption_at_1_per_μm_eV": 2.08, "onset_above_band_gap_eV": 0.21, "onset_of_direct_absorption_at_10_per_μm_eV": 2.09, "direct_absorption_at_589_nm_per_μm": 18, "efficiency_of_an_ideal_solar_cell_0.5_μm_thick_by_direct_absorption_percent": 9.8}, "ground_state": {"method": "r²SCAN", "program": "dft", "energy_above_hull_meV_per_atom": 11, "magnetic_order": "ferromagnetic"}, "notes_on_the_results": {"notes": ["Every transition is moved up by 1.46 eV, which makes the least direct gap 2.08 eV, as in HSE06. The band gap in HSE06 is 1.88 eV, and without phonons nothing is absorbed between the two.", "The transition across r²SCAN's least direct gap, at a point near k = (0.35, 0.04, 1.03), is weak: its Kane energy 2|p|²/m is 0.07 eV, as a mean over polarisations (0.09 across c and 0.03 along c). No transition at that point up to 3.0 eV higher has a mean Kane energy of 1 eV. But absorption is strong just above that gap, so the transition across the least direct gap doesn't describe the edge.", "Up to 9 eV, the mean ε₂, smoothed by 0.1 eV, has peaks of 6.5 at 2.2 eV, 4.0 at 5.0 eV, 5.8 at 6.4 eV and 6.1 at 7.3 eV.", "Light of 589 nm lies above the direct gap, so the index there is the real part of a complex one, which we haven't tested and which can change fast with the wavelength. The mean index doesn't rise from 656 nm to 486, where it is 2.82 and 1.87, so it has no Abbe number.", "Sunlight (AM1.5G) offers 17.5 mA/cm² above the band gap of 1.88 eV, of which a film 500 nm thick on a mirror, with no reflection at its front, absorbs 6.8 by direct transitions. With only the radiative loss of a perfect absorber with that gap, a film's efficiency would be 9.8%. That is as uncertain as the absorption near the edge.", "The shift exceeds the gap that it corrects, so the strength of the absorption near the edge is uncertain. Where that absorption is strong, the index is uncertain too, even at long wavelengths. In a magnet one shift for all transitions is crude, and those within an ion's own shell, which colour many such crystals, are missing. r²SCAN misplaces the f levels of La, so the transitions from or to them are unreliable.", "HSE06 can hold up moments and open a false gap in a compound of a 4d or 5d metal that is really a metal, as many ruthenates and molybdates are.", "The remaining notes are on the crystal's structure and ground state.", "Without a U, the gap in r²SCAN of a compound with moments on an open d shell can be several times too narrow.", "The ground state leaves out spin–orbit coupling, which is strong on Ru, and can change or remove the moments, and with them the order and any gap."]}, "run_times": {"this_property": ["HSE06 single point with band energies (10 atoms, 4×4×4 k-mesh, bands at 2 k-points, spin-polarised): 26 s on 16 vCPUs (AMD EPYC).", "r²SCAN single point with independent-particle optics, 2 runs (10 atoms, 8×8×8 k-mesh, spin-polarised): 26 s (1 k-point for the optics, 43 empty bands) and 2.6 min (58 empty bands, k·p interpolation between the k-points) on 16 vCPUs (AMD EPYC).", "Together these used 56 vCPU-minutes."]}}